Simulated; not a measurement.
{"material": "Rb3Cu8S6", "space_group": "C2/m (12)", "method": "Plane-wave PAW DFT in our DFT code, on a perfect, fully ordered crystal, which may really be disordered, or stable only at another pressure or temperature. The main method, r²SCAN, relaxed it at 0 K within its space group, and searched its primitive cell for a lower electronic or magnetic state. Its Fermi surface is in r²SCAN, PBEsol, LAK (the meta-GGA of Lebeda, Aschebrock and Kümmel), HSE06 and r²SCAN with spin–orbit coupling, all from that structure and any moments, with no further search. Spin–orbit coupling is left out unless it's named. The interpolated bands were cut into sheets at a row of energies, for a thermal mean at 295 K, and Chambers's formula was summed over the electrons' semiclassical orbits on them, without magnetic breakdown. Except in any section on phonons, the scattering isn't calculated. Every state is assumed to have either the same mean free path λ or the same relaxation time, whose size then cancels from the weak-field Hall coefficient. In r²SCAN with spin–orbit coupling the sheets are the program's coarser ones, since the run with the usual ones failed. The Hall tensors for assumed scattering in r²SCAN, PBEsol, LAK, HSE06 and r²SCAN with spin–orbit coupling, at 295 and 0 K, and any bands' parts of them, come instead from further runs, in which our own code summed the weak-field limit of Chambers's formula over the sheets' triangles, with no orbits. Those sheets were cut at the usual accuracy.", "definitions": "The Hall tensor R is that of E = (R B) × J, and is negative for electrons. Its mean is a third of its trace. The Hall density is 1/|eR|, from that mean, and counts the carriers only for a single round pocket. ρλ is the resistivity times an equal path, and its mean is that of the mean conductivity. The Hall mobility is the size of the mean R over the mean resistivity, so in an anisotropic metal it mixes directions. It's left out where the anisotropy is extreme, or puts it above the mobility for every choice of axes. The ballistic conductance is per area of the named plane. x lies along a, y in the plane of a and b, and z at right angles to both.", "tests": "Our tests, as shares of a Hall tensor's largest component (or of 0.5e-10 m³/C, if that is more), for assumed scattering: in the main method, finer meshes and sheets moved about 4,000 metals' tensors at 0 K by a median 0.3%, about one in 100 by over 10%, and the worst by 56%. Our own sum over the triangles stands in for the orbits where the usual sheets failed, where ρλ differs over tenfold between directions, or where the tensors at 0 and 295 K lie very far apart. In PBEsol, VASP with BoltzTraP2 repeated 131 cells of up to 8 atoms within a median 2.5% for equal paths and 5% for equal times, though a tenth were over about 20% off, and the worst 73%. The finer settings moved the mean transverse magnetoresistance at 100 T nm by a median 0.3% of itself and up to 20%, where it's over 0.001%. HSE06's k-mesh is twice as coarse as the others', and neither it nor the phonons' meshes were tested.", "lab_check": "Our Hall coefficients missed their lab check, which was fixed beforehand for equal paths. In 15 nonmagnetic compounds at room temperature, two of them silicides and none an aluminide, the main method's differed from the measured ones by a median 59%, with one sign wrong, and 5 of 14 elements' signs were wrong too. For equal times the compounds' differed by 57%, with no sign wrong. With the phonons' own scattering they differed by 39%, with no sign wrong, in the 14 that gave a value. Most of the measurements are of films or were read off figures, and three doubtful ones were left out. Other studies of three of our worst misses, which we looked for only afterwards, differ from those used by up to tenfold and lie nearer to ours, so these figures may overstate our errors up to twofold.", "doubts": ["Some of these results are doubtful; see the notes after them."], "with_the_phonons'_scattering": "Its phonons weren't calculated, so its stability is unchecked too.", "Hall_coefficient_at_295_K_for_assumed_scattering_1e-10_m3_C": {"r²SCAN": {"equal_mean_free_paths": {"xx": 16.9, "xz": 4.77, "yy": -47.5, "zx": 3.03, "zz": 23.5, "mean": -2.35}, "equal_relaxation_times": {"xx": 13.3, "xz": 2.88, "yy": -54.1, "zx": -1.57, "zz": 20.2, "mean": -6.85}}, "PBEsol": {"equal_mean_free_paths": {"xx": 16.4, "xz": 4.62, "yy": -43.8, "zx": 3.26, "zz": 22.7, "mean": -1.59}, "equal_relaxation_times": {"xx": 13.5, "xz": 3.09, "yy": -48.3, "zx": -0.552, "zz": 20.3, "mean": -4.84}}, "LAK": {"equal_mean_free_paths": {"xx": 17.9, "xz": 4.4, "yy": -52.2, "zx": 2.82, "zz": 23.9, "mean": -3.43}, "equal_relaxation_times": {"xx": 13.8, "xz": 2.61, "yy": -58.1, "zx": -1.85, "zz": 20.3, "mean": -8.01}}, "HSE06": {"equal_mean_free_paths": {"xx": 17.8, "xz": 4.52, "yy": -55.2, "zx": 3.19, "zz": 23.8, "mean": -4.53}, "equal_relaxation_times": {"xx": 13.6, "xz": 2.86, "yy": -60.5, "zx": -1.2, "zz": 20.1, "mean": -8.93}}, "r²SCAN with spin–orbit coupling": {"equal_mean_free_paths": {"xx": 17.3, "xz": 5.58, "yy": -47.1, "zx": 3.47, "zz": 25.0, "mean": -1.6}, "equal_relaxation_times": {"xx": 13.0, "xz": 2.97, "yy": -54.7, "zx": -1.67, "zz": 20.2, "mean": -7.19}}}, "its_mean_for_equal_paths": {"sign": "All 5 methods with a value have it negative, though they share that assumption.", "range_across_methods_1e-10_m3_C": 2.94, "as_percent_of_their_mean_size": 110.0}, "by_band_in_r²SCAN_for_equal_paths": {"about": "The bands near the Fermi level, upwards in energy, but for those with next to no part. Two that a screw axis sticks together on a face of the zone count as one.", "bands": [{"percent_of_the_conductivity": 0.0, "part_of_the_mean_Hall_coefficient_1e-10_m3_C": 0.006}, {"percent_of_the_conductivity": 21.6, "part_of_the_mean_Hall_coefficient_1e-10_m3_C": 5.15}, {"percent_of_the_conductivity": 35.1, "part_of_the_mean_Hall_coefficient_1e-10_m3_C": -4.54}, {"percent_of_the_conductivity": 43.3, "part_of_the_mean_Hall_coefficient_1e-10_m3_C": -2.97}]}, "magnetoresistance": {"about": "The rise of the resistivity in a field, in % and to no finer than 0.001, for equal paths. It depends only on the field times the path. A mean is over fields and currents along x, y and z. These values have no lab check.", "transverse_mean": {"r²SCAN": {"100 T nm": 1.9, "1000 T nm": 48.0}, "PBEsol": {"100 T nm": 1.9, "1000 T nm": 48.0}, "LAK": {"100 T nm": 1.9, "1000 T nm": 46.0}, "HSE06": {"100 T nm": 1.9, "1000 T nm": 46.0}, "r²SCAN with spin–orbit coupling": {"100 T nm": 1.7, "1000 T nm": 47.0}}, "longitudinal_mean": {"r²SCAN": {"100 T nm": 1.6, "1000 T nm": 34.0}, "PBEsol": {"100 T nm": 1.5, "1000 T nm": 33.0}, "LAK": {"100 T nm": 1.5, "1000 T nm": 34.0}, "HSE06": {"100 T nm": 1.6, "1000 T nm": 33.0}, "r²SCAN with spin–orbit coupling": {"100 T nm": 1.3, "1000 T nm": 32.0}}, "in_r²SCAN_at_100_T_nm": {"field along x": {"current along x": 2.3, "current along y": 0.97, "current along z": 4.1}, "field along y": {"current along x": 1.1, "current along y": 0.12, "current along z": 1.2}, "field along z": {"current along x": 3.6, "current along y": 0.57, "current along z": 2.3}}}, "Fermi_surface": {"r²SCAN": {"rho_lambda_1e-16_ohm_m2": {"xx": 313.0, "xz": -159.0, "yy": 26.4, "zx": -159.0, "zz": 151.0, "mean": 51.0}, "mean_speed_1e5_m_s": 2.21, "ballistic_conductance_1e15_S_m2": {"(001)": 0.115, "(100)": 0.104, "(010)": 0.221, "(110)": 0.217, "(101)": 0.132, "(011)": 0.21, "(111)": 0.206}}, "PBEsol": {"rho_lambda_1e-16_ohm_m2": {"xx": 271.0, "xz": -130.0, "yy": 26.0, "zx": -130.0, "zz": 135.0, "mean": 50.7}, "mean_speed_1e5_m_s": 2.27, "ballistic_conductance_1e15_S_m2": {"(001)": 0.114, "(100)": 0.102, "(010)": 0.223, "(110)": 0.22, "(101)": 0.13, "(011)": 0.212, "(111)": 0.208}}, "LAK": {"rho_lambda_1e-16_ohm_m2": {"xx": 333.0, "xz": -171.0, "yy": 27.0, "zx": -171.0, "zz": 157.0, "mean": 51.6}, "mean_speed_1e5_m_s": 2.08, "ballistic_conductance_1e15_S_m2": {"(001)": 0.117, "(100)": 0.105, "(010)": 0.216, "(110)": 0.213, "(101)": 0.134, "(011)": 0.206, "(111)": 0.202}}, "HSE06": {"rho_lambda_1e-16_ohm_m2": {"xx": 321.0, "xz": -161.0, "yy": 26.2, "zx": -161.0, "zz": 152.0, "mean": 51.0}, "mean_speed_1e5_m_s": 2.86, "ballistic_conductance_1e15_S_m2": {"(001)": 0.115, "(100)": 0.103, "(010)": 0.222, "(110)": 0.218, "(101)": 0.132, "(011)": 0.211, "(111)": 0.207}}, "r²SCAN with spin–orbit coupling": {"rho_lambda_1e-16_ohm_m2": {"xx": 324.0, "xz": -164.0, "yy": 26.5, "zx": -164.0, "zz": 157.0, "mean": 51.8}, "mean_speed_1e5_m_s": 2.14, "ballistic_conductance_1e15_S_m2": {"(001)": 0.113, "(100)": 0.102, "(010)": 0.22, "(110)": 0.216, "(101)": 0.13, "(011)": 0.208, "(111)": 0.204}}}, "at_0_K": {"Hall_coefficient_1e-10_m3_C": {"r²SCAN": {"equal_mean_free_paths": {"xx": 17.2, "xz": 6.45, "yy": -42.5, "zx": 3.77, "zz": 26.3, "mean": 0.348}, "equal_relaxation_times": {"xx": 14.3, "xz": 3.18, "yy": -46.5, "zx": -1.71, "zz": 22.0, "mean": -3.39}}, "PBEsol": {"equal_mean_free_paths": {"xx": 15.9, "xz": 5.88, "yy": -39.2, "zx": 3.46, "zz": 24.5, "mean": 0.435}, "equal_relaxation_times": {"xx": 14.3, "xz": 3.39, "yy": -42.0, "zx": -0.704, "zz": 21.8, "mean": -1.94}}, "LAK": {"equal_mean_free_paths": {"xx": 19.9, "xz": 3.61, "yy": -38.5, "zx": 3.55, "zz": 23.6, "mean": 1.67}, "equal_relaxation_times": {"xx": 15.2, "xz": 2.62, "yy": -49.4, "zx": -1.8, "zz": 21.7, "mean": -4.16}}, "HSE06": {"equal_mean_free_paths": {"xx": 19.6, "xz": 3.96, "yy": -45.2, "zx": 3.6, "zz": 24.1, "mean": -0.501}, "equal_relaxation_times": {"xx": 14.4, "xz": 2.69, "yy": -55.5, "zx": -1.04, "zz": 20.5, "mean": -6.85}}, "r²SCAN with spin–orbit coupling": {"equal_mean_free_paths": {"xx": 18.0, "xz": 6.95, "yy": -41.8, "zx": 4.2, "zz": 27.6, "mean": 1.29}, "equal_relaxation_times": {"xx": 13.8, "xz": 2.88, "yy": -45.8, "zx": -1.9, "zz": 21.1, "mean": -3.64}}}, "largest_change_of_a_component_with_finer_meshes_and_sheets_in_r²SCAN": {"equal_mean_free_paths": {"1e-10_m3_C": 0.065, "percent_of_the_largest_component": 0.2}, "equal_relaxation_times": {"1e-10_m3_C": 0.051, "percent_of_the_largest_component": 0.1}}}, "copper_calculated_likewise": {"Hall_coefficient_at_295_K_1e-10_m3_C": {"with_the_phonons'_scattering": {"r²SCAN": -0.399, "PBEsol": -0.389, "RPBE": -0.477}, "equal_mean_free_paths": {"r²SCAN": -0.357, "PBEsol": -0.358, "LAK": -0.35, "HSE06": -0.375}, "equal_relaxation_times": {"r²SCAN": -0.452, "PBEsol": -0.453, "LAK": -0.444, "HSE06": -0.472}}, "transverse_magnetoresistance_at_100_T_nm_percent": {"r²SCAN": 0.027, "PBEsol": 0.027, "LAK": 0.027, "HSE06": 0.028}}, "structure_in_r²SCAN": {"conventional_cell": {"lengths_A": [17.853, 3.857, 9.9557], "angles_deg": [90.0, 107.84, 90.0]}, "primitive_vectors_A": [[8.9265, -1.9285, 0.0], [8.9265, 1.9285, 0.0], [-3.0492, 0.0, 9.4773]], "fractional_sites": [["Rb", 0.0, 0.0, 0.0], ["Rb", 0.1922, 0.1922, 0.2998], ["Rb", 0.8078, 0.8078, 0.7002], ["Cu", 0.0162, 0.0162, 0.6398], ["Cu", 0.9838, 0.9838, 0.3602], ["Cu", 0.1966, 0.1966, 0.9118], ["Cu", 0.8034, 0.8034, 0.0882], ["Cu", 0.4048, 0.4048, 0.2062], ["Cu", 0.5952, 0.5952, 0.7938], ["Cu", 0.4123, 0.4123, 0.4629], ["Cu", 0.5877, 0.5877, 0.5371], ["S", 0.1497, 0.1497, 0.6534], ["S", 0.8503, 0.8503, 0.3466], ["S", 0.3361, 0.3361, 0.9807], ["S", 0.6639, 0.6639, 0.0193], ["S", 0.4611, 0.4611, 0.6999], ["S", 0.5389, 0.5389, 0.3001]]}, "notes_on_the_results": {"doubts": ["In HSE06 the program warned of a possible lower state, with a gap or unpaired spins, though true metals can get that warning too. None was searched for.", "In r²SCAN its bands' parts of the mean Hall coefficient for equal paths nearly cancel, so unequal scattering could change even its sign.", "In r²SCAN its ρλ differs 16-fold between directions, so a polycrystal's Hall coefficient can lie far from this mean."]}, "run_times": ["relaxation of the crystal in our DFT code, with no result as it ran out of memory: 2,035 s on 32 vCPUs (Intel Xeon).", "r²SCAN relaxation of the crystal, with a search for lower electronic states, in our DFT code (17 atoms): 1,026 s on 60 vCPUs (Intel Xeon).", "r²SCAN Fermi sheets at 295 K, with their orbits in a magnetic field, in our DFT code (17 atoms): 282 s on 16 vCPUs (Intel Xeon).", "r²SCAN Fermi sheets at 0 K, with their orbits in a magnetic field, in our DFT code, 2 runs (17 atoms): 150 to 1,013 s each on 16 vCPUs (AMD EPYC, Intel Xeon).", "PBEsol Fermi sheets at 295 K, with their orbits in a magnetic field, in our DFT code (17 atoms): 337 s on 16 vCPUs (Intel Xeon).", "PBEsol Fermi sheets at 0 K, with their orbits in a magnetic field, in our DFT code (17 atoms): 158 s on 16 vCPUs (Intel Xeon).", "LAK Fermi sheets at 295 K, with their orbits in a magnetic field, in our DFT code (17 atoms): 391 s on 16 vCPUs (Intel Xeon).", "LAK Fermi sheets at 0 K, with their orbits in a magnetic field, in our DFT code (17 atoms): 235 s on 16 vCPUs (Intel Xeon).", "HSE06 Fermi sheets at 295 K, with their orbits in a magnetic field, in our DFT code (17 atoms): 1,379 s on 16 vCPUs (Intel Xeon).", "HSE06 Fermi sheets at 0 K, with their orbits in a magnetic field, in our DFT code (17 atoms): 623 s on 16 vCPUs (AMD EPYC).", "r²SCAN with spin–orbit coupling Fermi sheets at 295 K, with their orbits in a magnetic field, in our DFT code, in which at least one calculation stopped for want of memory, 2 runs: 287 to 356 s each on 16 vCPUs (Intel Xeon).", "r²SCAN with spin–orbit coupling Fermi sheets at 295 K, with their orbits in a magnetic field, in our DFT code (17 atoms): 255 s on 32 vCPUs (AMD EPYC 9755).", "r²SCAN with spin–orbit coupling Fermi sheets at 0 K, with their orbits in a magnetic field, in our DFT code, in which at least one calculation stopped for want of memory: 478 s on 16 vCPUs (Intel Xeon).", "r²SCAN with spin–orbit coupling Fermi sheets at 0 K, with their orbits in a magnetic field, in our DFT code (17 atoms): 690 s on 32 vCPUs (Intel Xeon).", "r²SCAN Fermi sheets at 295 K, for the sum over their triangles, in our DFT code (17 atoms): 541 s on 16 vCPUs (Intel Xeon).", "PBEsol Fermi sheets at 295 K, for the sum over their triangles, in our DFT code (17 atoms): 668 s on 16 vCPUs (Intel Xeon).", "LAK Fermi sheets at 295 K, for the sum over their triangles, in our DFT code (17 atoms): 327 s on 16 vCPUs (AMD EPYC).", "HSE06 Fermi sheets at 295 K, for the sum over their triangles, in our DFT code (17 atoms): 2,162 s on 16 vCPUs (Intel Xeon).", "r²SCAN with spin–orbit coupling Fermi sheets at 295 K, for the sum over their triangles, in our DFT code, in which at least one calculation stopped for want of memory: 396 s on 16 vCPUs (Intel Xeon).", "r²SCAN with spin–orbit coupling Fermi sheets at 295 K, for the sum over their triangles, in our DFT code, in which at least one calculation stopped for want of memory (17 atoms): 533 s on 32 vCPUs (Intel Xeon).", "r²SCAN with spin–orbit coupling Fermi sheets at 295 K, for the sum over their triangles, in our DFT code (17 atoms): 2,271 s on 32 vCPUs (Intel Xeon).", "r²SCAN Fermi sheets at 0 K, for the sum over their triangles, in our DFT code (17 atoms): 280 s on 16 vCPUs (AMD EPYC)."]}